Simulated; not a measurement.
{"formula": "Cs2KAl3F12", "space_group": "R-3m", "property": "dielectric response", "method": {"name": "r²SCAN perturbation theory, at 0 K", "program": "dft", "known_error": "In our tests against measurements, in r²SCAN, electronic permittivities of main-group and closed-shell compounds were typically 4% too high (65 crystals), and static ones under 20 were 4% off (85, mostly measured at room temperature)."}, "notes": ["The indices and the reflectance, at normal incidence, hold well below the gap and above the vibrations, and the polarisability is by Clausius and Mossotti's relation.", "Tensors have x along a and y in the plane of a and b, and a Born tensor is that of the atom at its site's listed position, with a row for each direction of the field. An element's sites are numbered in the structure's order.", "The listed frequencies are harmonic, at Γ and transverse, with each degenerate set given once. Stability away from Γ wasn't calculated.", "The remaining notes are on the crystal's structure and ground state.", "The gap of a halide in r²SCAN is typically 25 to 35% too narrow, by our tests."], "structure": {"cell": {"a": 7.07, "c": 18.76}, "sites": [["Cs", "6c", 0, 0, 0.3829], ["K", "3a", 0, 0, 0], ["Al", "9d", 0.5, 0, 0.5], ["F", "18h", 0.1244, 0.8756, 0.1597], ["F", "18h", 0.1541, 0.8459, 0.7402]], "relaxed_in": "r²SCAN", "starting_structure": "a calculated one from the Materials Cloud three-dimensional crystals database, as copied in the data set Massive Atomic Diversity"}, "values": {"static_permittivity": 6.87, "electronic_permittivity": 2.04, "ionic_permittivity": 4.84, "refractive_index": 1.43, "principal_refractive_indices": [1.427, 1.427, 1.427], "birefringence": 0.0, "reflectance_below_the_gap": 0.031, "electronic_polarisability_Å3_per_formula_unit": 16.6, "static_permittivity_tensor": [[7.8, 0, 0], [0, 7.8, 0], [0, 0, 5.02]], "electronic_permittivity_tensor": [[2.04, 0, 0], [0, 2.04, 0], [0, 0, 2.04]], "born_charges_e": [{"site": "Cs", "mean": 1.32, "tensor": [[1.26, 0, 0], [0, 1.26, 0], [0, 0, 1.44]]}, {"site": "K", "mean": 1.19, "tensor": [[1.18, 0, 0], [0, 1.18, 0], [0, 0, 1.2]]}, {"site": "Al", "mean": 2.91, "tensor": [[2.94, 0, 0], [0, 3.0, -0.02], [0, -0.01, 2.8]]}, {"site": "F1", "mean": -1.06, "tensor": [[-1.02, -0.3, 0.02], [-0.3, -1.37, -0.01], [0.02, -0.01, -0.78]]}, {"site": "F2", "mean": -1.04, "tensor": [[-0.92, 0.03, -0.06], [0.03, -0.89, 0.04], [-0.05, 0.03, -1.3]]}], "infrared_active_frequencies_cm-1": [55, 81, 129, 131, 190, 220, 233, 243, 322, 332, 336, 410, 539, 555, 568, 693, 700], "permittivity_that_each_adds": [2.34, 0.33, 0.09, 0.44, 0.0, 0.05, 0.1, 0.02, 0.87, 0.0, 0.02, 0.02, 0.32, 0.0, 0.05, 0.0, 0.17], "other_optical_frequencies_cm-1": [36, 70, 73, 117, 136, 204, 217, 244, 311, 351, 360, 370, 430, 440, 529, 585, 613], "highest_polar_longitudinal_frequency_cm-1": 788}, "ground_state": {"method": "r²SCAN", "program": "dft", "energy_above_hull_meV_per_atom": 0, "magnetic_order": "none"}, "notes_on_the_results": {"notes": ["Of the 4.84 that the ions add to the mean permittivity, 2.34 comes from the vibration at 55 cm⁻¹ (kinetic energy 55% Cs, 33% F and 10% Al), 0.87 from that at 322 cm⁻¹ (54% F and 45% Al) and 0.44 from that at 131 cm⁻¹ (60% K and 33% F). The polar vibrations' mean frequency, weighted by what each adds and taken over inverse squares, is 75 cm⁻¹.", "The lowest optical vibration's kinetic energy is 57% Cs and 43% F, and the highest one's 62% Al and 38% F.", "The structure's symmetry forbids piezoelectricity."]}, "run_times": {"this_property": ["r²SCAN DFPT Γ-point phonons, permittivity and Born charges with their ground state (18 atoms, 50 k-points, further k-points of its own for the field's response): 32 s on 16 vCPUs (AMD EPYC)."]}}